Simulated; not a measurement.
{"formula": "La3MnS6", "space_group": "Cmc2_1", "property": "orbital make-up of the electronic states", "method": {"name": "r²SCAN+rVV10, with Löwdin's projections of the states", "program": "our DFT code", "known_error": "In our tests on 61 crystals, our DFT code and VASP agreed within 0.05 eV on a centre and 1 point on a share nine times in ten, but another choice of orbitals often changes a share by 10 to 60% of itself, and typically moves a centre by 0.1 eV, or by 0.3 for an early metal's d and 0.7 for a metal's p."}, "notes": ["Our DFT code projects the states on free atoms' orbitals, made orthogonal by Löwdin's method, and our own script averages over energy, so counts and shares are approximate.", "A shell's centre is the mean energy of the middle 80% of its filled states, over all its element's atoms, and its marks are the means around their 10% and 90% points. Its count includes its share of the bonds, so a formally empty shell has one too.", "Energies are from the Fermi level, and states are counted down to −12 eV, or −17 for La 5d and S 3p. A shell may have gaps between its marks, so its centre is a mean and needn't be a level. Weight in a distant band can pull a mark far out, and the centre too.", "Densities of states are of both spins, and are converged to about 5%, except beside narrow peaks and in dips. Those at the Fermi level are averaged over about 0.1 eV, so beside a steep edge they take in its tail.", "The rest of the states lies in shells that aren't named, such as most elements' outer s, or in no orbital, as between the atoms. Most metals' empty p shells aren't projected on, so their neighbours' counts and shares take in part of that weight.", "The d shell of La is wide enough to take in part of the neighbours' states, so its weight in the filled states and at the Fermi level can be too high.", "The f shell of La is empty in the free atom, so its count is mixed in from other states, and its weight in the filled states and at the Fermi level depends much on the projection.", "The remaining notes are on the crystal's structure and ground state.", "Without a U, r²SCAN+rVV10 can turn an insulating sulfide or selenide with moments into a metal, as r²SCAN did GaV₄S₈ in our tests, though most such metals had no gap in HSE06 either.", "r²SCAN+rVV10 can give a metal moments that are too large, or that the real one lacks, and can choose the wrong order."], "caution": "The crystal's structure or ground state is in some doubt; see the notes after the results.", "values": {"filled_shells": {"La 5d": {"electrons_per_atom": 1.7, "centre_eV": null, "lower_mark_eV": null, "upper_mark_eV": -1.3}, "La 4f": {"electrons_per_atom": 0.2, "centre_eV": -1.6, "lower_mark_eV": -4.4, "upper_mark_eV": -0.6}, "Mn 3d": {"electrons_per_atom": 5.3, "centre_eV": -2.95, "lower_mark_eV": -4.0, "upper_mark_eV": -0.8}, "S 3p": {"electrons_per_atom": 4.7, "centre_eV": -2.24, "lower_mark_eV": -3.8, "upper_mark_eV": -0.9}}, "states_at_the_fermi_level_per_eV_per_atom": 0.23, "mean_states_per_eV_per_atom_in_ranges_from_the_fermi_level": {"−1.5 to 0 eV": 0.69, "−0.3 to 0 eV": 0.36, "0 to 0.3 eV": 0.29, "0 to 1.5 eV": 0.066}, "shares_at_the_fermi_level_percent": {"S 3p": 59, "Mn 3d": 29, "La 5d": 5, "La 4f": 2, "the rest": 4}, "states_at_the_fermi_level_per_eV_per_atom_of_its_element": {"La 5d": 0.039, "La 4f": 0.019, "Mn 3d": 0.68, "S 3p": 0.23}}, "structure": {"cell": {"a": 10.924, "b": 13.968, "c": 6.795}, "sites": [["La", "4a", 0, 0.1036, 0], ["La", "8b", 0.1828, 0.4001, 0.0635], ["Mn", "4a", 0, 0.3035, 0.6048], ["S", "4a", 0, 0.2802, 0.2676], ["S", "4a", 0, 0.4603, 0.7443], ["S", "8b", 0.1574, 0.2384, 0.7742], ["S", "8b", 0.1617, 0.0203, 0.2831]], "relaxed_in": "r²SCAN+rVV10", "starting_structure": "a calculated one from the Alexandria database"}, "ground_state": {"method": "r²SCAN+rVV10", "program": "our DFT code", "energy_above_hull_meV_per_atom": 96, "magnetic_order": "ferromagnetic", "kind_of_order_is_decided_in_this_method": false}, "notes_on_the_results": {"notes": ["Part of La 5d lies far down, among the s bands, which pull its lower mark down to −11.8 eV, and can pull its centre too, which comes out at −3.58 eV, so neither is given as a value.", "Within 1.5 eV of the Fermi level the density of states, per eV and atom and averaged over about 0.1 eV, is highest (1.19) at −1.25 eV. Within 1.5 eV of the Fermi level it is lowest (0.000) at +1.10 eV.", "The remaining notes are on the crystal's structure and ground state.", "The magnetic order is undecided, since the lowest states are too close to rank with confidence."]}, "run_times": {"this_property": ["Our DFT code, r²SCAN+rVV10 single point with density of states (20 atoms, 96 k-points, 640-point k-mesh for the density of states, spin-polarised): 3.9 min on 16 vCPUs (AMD EPYC)."]}}